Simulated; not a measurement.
{"formula": "Na3Tm2InSe6", "space_group": "C2/m", "property": "point defect", "of": {"defect": "Na vacancy", "site": ["Na", "4g", 0, 0.3342, 0]}, "method": {"name": "DD-RSH-CAM supercell at one k-point, with the atoms held where r²SCAN+rVV10 left them after a search in PBEsol, and corrected for its size", "program": "VASP 6.6.1, with our DFT code for the band gap and the permittivities, and pydefect 0.10.1 for the correction"}, "notes": ["The remaining notes are on the crystal's structure and ground state.", "Tm is calculated as trivalent, with its 4f electrons held in the core, so their moment and levels are left out. Its PAW file is pslibrary's, regenerated with an added f projector that was set by agreement with VASP.", "Tm's empty 4f level may really lie below the conduction band, and narrow the gap.", "The gap in r²SCAN+rVV10 is typically 20 to 30% too narrow, by our tests."], "caution": "Some of these results are doubtful; see the notes after them.", "structure": {"cell": {"a": 6.973, "b": 12.076, "c": 7.272, "beta": 108.61}, "sites": [["Na", "2a", 0, 0, 0], ["Na", "4g", 0, 0.3342, 0], ["Tm", "4h", 0, 0.1667, 0.5], ["In", "2d", 0, 0.5, 0.5], ["Se", "4i", 0.247, 0, 0.7281], ["Se", "8j", 0.2409, 0.3353, 0.7289]], "relaxed_in": "r²SCAN+rVV10", "starting_structure": "a calculated one from the Alexandria database"}, "values": {"host_band_gap_eV": 2.67, "stable_charges": [1, -1], "further_charges_may_be_stable": true, "transition_levels": [{"charges": "+1/-1", "above_valence_band_eV": 0.44, "below_conduction_band_eV": 2.23}]}, "ground_state": {"method": "r²SCAN+rVV10", "program": "our DFT code", "energy_above_hull_meV_per_atom": 19, "magnetic_order_without_4f_moments": "none"}, "notes_on_the_results": {"notes": ["Charges from +1 to −1 were calculated, in a supercell of 48 atoms whose images lie 10.8 Å apart. There, at one mean-value k-point, away from Γ, VASP relaxed eight defect structures with PBEsol, and then, with r²SCAN+rVV10, the best at each charge that the defect held. A relaxation stops, often at its first step in the second functional, once it is predicted to gain under 4 meV more in the first or 8 meV in the second, and that gain is counted. One that runs out of steps may have up to 50 meV left. The size correction (after Kumagai and Oba) uses a static permittivity of 9.2 to 16.6 by axis. Of two sites it is on the one that is lowest at a charge of −1, by 0.00 eV in PBEsol. Its other charges were started only there, and on another site its levels may differ.", "VASP then ran DD-RSH-CAM on three of the defect's structures and on the perfect cell, with the atoms held. Those are the states that were stable in r²SCAN or might become so, and the hybrid hasn't tested any other charge. The valence-band top is the perfect cell's highest level, moved by r²SCAN's step from its k-point to the true top, and the gap of 2.7 eV is DD-RSH-CAM's by our DFT code. The 4f electrons of Tm are held in the core, so any band edge, level or trapping that they would bring is left out. DD-RSH-CAM's share of exact exchange falls from 100% at short range to 17% at long range, which is the inverse of the crystal's electronic permittivity, and is half way between at 0.4 Å.", "As the Fermi level rises through the gap, the defect's charge goes from +1 to −1. (+1/−1) lies 0.44 eV above the valence-band top and 2.23 eV below the conduction-band bottom. It takes more than one electron at once, but there the charge 0 lies 0.10 eV higher, so near that a negative U isn't shown.", "Counting from the valence-band top, the study from r²SCAN+rVV10's energies, in HSE06's gap of 2.2 eV, has (0/−1) at 0.26 eV. That puts (0/−1) 1.94 eV below HSE06's conduction-band bottom. That study's energy at a charge of 0 isn't plain r²SCAN's, whose self-interaction tends to spread a carrier. The trapped hole's energy is taken from its orbital, as calculated in the same structure without that carrier.", "At a charge of −1, its 6 nearest Se (at first 2.97 to 3.01 Å away) move by under 0.05 Å on average. At a charge of +1, its 6 nearest Se (at first 2.97 to 3.01 Å away) move by up to 0.2 Å outwards and 0.7 Å inwards, and two Se have formed a bond of 2.45 Å.", "No starting structure put a second hole into the first one's distortion, so a state with two may lie lower than any here, which would deepen its level or add one.", "The study in r²SCAN has these doubts, which the hybrid hasn't tested. With the Fermi level at the valence-band top, Tm on Na's site and a distant vacancy of Tm together cost 1.7 eV less, so there this vacancy may turn into such a pair."], "on_the_method": {"known_error": "This sort of defect wasn't checked systematically, but donors' levels deeper than 0.1 eV were 0.4 eV from measured ones on average, and anion vacancies' 0.2 eV."}}, "run_times": {"this_property": ["Our DFT code, r²SCAN DFPT permittivity and Born charges with their ground state (12 atoms, 60 k-points, 320-point k-mesh for the field's response in a reduced basis): 8.7 min on 16 vCPUs (Intel Xeon).", "Our DFT code, RPA@r²SCAN dielectric matrix at one q-point with its ground state (12 atoms, 3 k-points, 1,210 empty bands, 150 eV screening cutoff): 30 s on 16 vCPUs (Intel Xeon).", "Our DFT code, DD-RSH-CAM single point (12 atoms, 36 k-points): 1.8 min on 16 vCPUs (Intel Xeon).", "Our DFT code, DD-RSH-CAM's screened stand-in single point with band energies (12 atoms, 36 k-points, bands at 2 k-points): 5.4 min on 16 vCPUs (Intel Xeon).", "Our DFT code, r²SCAN single point, 2 runs (12 atoms): 21 s (32 k-points) and 47 s (135 k-points) on 4 vCPUs (Intel Xeon).", "Our DFT code, r²SCAN single point with band energies (12 atoms, 32 k-points, bands at 84 k-points): 12 s on 16 vCPUs (AMD EPYC).", "Our DFT code, r²SCAN single point with band energies, 3 runs (12 atoms): from 13 s (32 k-points, bands at 11 k-points) to 25 s (84 k-points, bands at 4 k-points) on 4 vCPUs (Intel Xeon), summing to 57 s.", "Our DFT code, HSE06 single point with band energies (12 atoms, 36 k-points, bands at 2 k-points): 97 s on 16 vCPUs (AMD EPYC).", "Our DFT code, r²SCAN DFPT Γ-point phonons, permittivity and Born charges with their ground state (12 atoms, 60 k-points, 320-point k-mesh for the field's response in a reduced basis): 15 min on 16 vCPUs (Intel Xeon).", "pydefect, finite-size charge corrections, 16 runs: 1 to 3 s each on 4 vCPUs (AMD EPYC), summing to 30 s.", "Its runs, timed or not, include those on the perfect crystal, and the semilocal search for the defect's structures."]}}